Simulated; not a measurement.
{"formula": "Ag2Al2SeS3", "space_group": "C2", "property": "point defect", "of": {"defect": "Al vacancy"}, "method": {"name": "HSE06 supercell at one k-point, with the atoms held where r²SCAN left them after a search in PBEsol, and corrected for its size", "program": "VASP 6.6.1, with our DFT code for the band gap and the permittivities, and pydefect 0.10.1 for the correction", "known_error": "This sort of defect wasn't checked systematically, but donors' levels deeper than 0.1 eV were 0.3 eV from measured ones on average, and anion vacancies' 0.5 eV."}, "notes": ["Charges from +3 to −3 were calculated, in a supercell of 48 atoms whose images lie 10.5 Å apart. There, at one mean-value k-point, away from Γ, VASP relaxed 50 defect structures with PBEsol, and then, with r²SCAN, the best at each charge that the defect held. A relaxation stops, often at its first step in the second functional, once it is predicted to gain under 4 meV more in the first or 8 meV in the second, and that gain is counted. One that runs out of steps may have up to 50 meV left. The size correction (after Kumagai and Oba) uses a static permittivity of 7.7 to 8.0 by axis.", "The remaining notes are on the crystal's structure and ground state.", "r²SCAN puts Cu's and Ag's filled d levels too high, so such a compound's gap is typically 0.6 to 1.1 eV too narrow, and can close."], "caution": "Some of these results are doubtful; see the notes after them.", "structure": {"cell": {"a": 11.923, "b": 5.751, "c": 5.847, "beta": 118.53}, "sites": [["Ag", "4c", 0.1339, 0, 0.871], ["Al", "4c", 0.127, 0.5177, 0.3822], ["Se", "2a", 0, 0.2957, 0], ["S", "2b", 0, 0.7198, 0.5], ["S", "4c", 0.2508, 0.267, 0.7026]], "relaxed_in": "r²SCAN", "starting_structure": "a calculated one from the Open Quantum Materials Database"}, "values": {"host_band_gap_eV": 2.91, "stable_charges": null, "transition_levels": [{"charges": "+3/+2", "above_valence_band_eV": 0.08, "below_conduction_band_eV": 2.83}, {"charges": "+2/+1", "above_valence_band_eV": 0.13, "below_conduction_band_eV": 2.79}, {"charges": "+1/-1", "above_valence_band_eV": 1.04, "below_conduction_band_eV": 1.87}, {"charges": "-1/-2", "above_valence_band_eV": 1.72, "below_conduction_band_eV": 1.19}, {"charges": "-2/-3", "above_valence_band_eV": 1.84, "below_conduction_band_eV": 1.07}]}, "ground_state": {"method": "r²SCAN", "program": "our DFT code", "energy_above_hull_meV_per_atom": 3, "magnetic_order": "none"}, "notes_on_the_results": {"notes": ["VASP then ran HSE06 on eight of the defect's structures and on the perfect cell, with the atoms held. Those are the states that were stable in r²SCAN or might become so, and the hybrid hasn't tested any other charge. The valence-band top is the perfect cell's highest level, moved by r²SCAN's step from its k-point to the true top, and the gap of 2.9 eV is HSE06's by our DFT code.", "A hybrid can put a charge's structures and spins in another order than r²SCAN does, and tends to favour bonds between anions. So any other one that r²SCAN had relaxed was to be repeated too, if by r²SCAN's differences of energy it would come within 0.2 eV of being stable in HSE06, or within 0.8 eV where it has more such bonds than r²SCAN's choice. That added two runs, at a charge of +1 and −1. For the charge of −1, a state with one more such bond and no unpaired electron lies 0.48 eV below the first one that HSE06 ran, and takes its place. r²SCAN had put it 0.07 eV above its own choice.", "The level (+3/+2) lies 0.08 eV above the valence-band top and 2.83 eV below the conduction-band bottom. (+2/+1) lies 0.13 eV above the valence-band top and 2.79 eV below the conduction-band bottom. (+1/−1) lies 1.04 eV above the valence-band top and 1.87 eV below the conduction-band bottom. It takes more than one electron at once, but there the charge 0 lies 0.09 eV higher, so near that a negative U isn't shown. (−1/−2) lies 1.72 eV above the valence-band top and 1.19 eV below the conduction-band bottom. (−2/−3) lies 1.84 eV above the valence-band top and 1.07 eV below the conduction-band bottom.", "At a charge of −3, its 3 nearest S (at first 2.26 Å away) move by under 0.05 Å on average, and its nearest Se (at first 2.38 Å away) moves about 0.2 Å inwards. At a charge of −2, with one unpaired electron and 52% of the atoms' spin on one Se, its 3 nearest S (at first 2.26 Å away) move about 0.1 Å inwards, and its nearest Se (at first 2.38 Å away) moves by under 0.05 Å on average. At a charge of −1, its 3 nearest S (at first 2.26 Å away) move by up to 0.4 Å inwards, and its nearest Se (at first 2.38 Å away) moves about 0.55 Å inwards, and one S and one Se have formed a bond of 2.29 Å. At a charge of +1, one Se atom nearby moves 1.9 Å towards the site, and then has 2 S at 2.25 to 2.29 Å. At a charge of +2, with one unpaired electron and 82% of the atoms' spin on one Se and three S, one Se atom nearby moves 2.6 Å, into the empty site, and then has 3 S at 2.35 to 2.40 Å. At a charge of +3, one Se atom nearby moves 2.3 Å, into the empty site, and then has 3 S at 2.28 Å.", "At a charge of 0 and −1 at least one starting structure didn't settle, or rearranged the whole cell, and is left out. At a charge of −1 or above, the vacancy's holes can bond the anions around it in many ways. So further starting structures brought those anions together, or moved one towards the empty site. The most promising new structures, if any, were also relaxed in r²SCAN, and count where it finds them clearly lower. A still lower one isn't ruled out. That near the valence-band top, and at so high a charge, (+3/+2) and (+2/+1) may not lie in the gap at all, given the error of the correction for the cell's size.", "At a charge of +2 and +3 it has in effect become Se on Al's site beside a vacancy of Se. No barrier to that change was calculated, so a plain vacancy may persist, with other levels. Only the nearest neighbours are listed, so longer bonds may be left out.", "The charges +2 and −2 are stable by 0.06 eV at most, which is within this method's error, so they may not all be stable. HSE06 often makes so wide a gap too narrow, by a few tenths of an eV or, in the widest, by over 2 eV, so levels may lie further from one edge or both than is given, and one just inside the true gap may be missed.", "Separate calculations, on this crystal or similar ones, suggest that, at a charge of 0, −1, −2 or −3, the vacancy may have a lower structure than this search found, in which an atom of another element has left its own site for the empty one. So the values that this is estimated to change most aren't given, and others may be off by some tenths of an eV. The other values and notes are for the structures that were found, which may persist behind a barrier that wasn't calculated."]}, "run_times": {"this_property": ["Our DFT code, r²SCAN single point (8 atoms, 60 k-points): 9 s on 4 vCPUs (AMD EPYC).", "Our DFT code, HSE06 single point with band energies (8 atoms, 60 k-points, bands at 3 k-points): 57 s on 16 vCPUs (AMD EPYC).", "Our DFT code, r²SCAN single point with band energies (8 atoms, 5×5×5 k-mesh, bands at 4 k-points): 13 s on 4 vCPUs (AMD EPYC).", "Our DFT code, r²SCAN DFPT Γ-point phonons, permittivity and Born charges with their ground state (8 atoms, 96 k-points, further k-points of its own for the field's response): 37 s on 16 vCPUs (AMD EPYC).", "pydefect, finite-size charge corrections, 69 runs: 2 to 4 s each on 4 vCPUs, summing to 2.8 min.", "Its runs, timed or not, include those on the perfect crystal, and the semilocal search for the defect's structures."]}}